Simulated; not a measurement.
{"defect": "a vacancy of O", "passivant": "H and F", "place": "0.2 Å into the monoclinic HfO₂ from interface 1, monoclinic HfO₂(001) under amorphous SiO₂", "stack": "monoclinic HfO₂(001) on amorphous SiO₂", "series": ["the passivants of one O vacancy (at O227, a vacancy of O) in a stack of monoclinic HfO₂(001) on amorphous SiO₂, by the passivant"], "model": "The clean cell has 267 atoms and is 11.5 × 11.6 Å in the plane. It repeats 13 Å of monoclinic HfO₂ and 14 Å of amorphous SiO₂, with no vacuum. The periodic stack has 13 Å of monoclinic HfO₂(001), at its own lattice, and 14 Å of amorphous SiO₂, with two abrupt interfaces and no hydrogen. The glass was melted and quenched between the crystal's faces, with springs to keep the crystal whole, on the learned potential NEP89, and then annealed on the learned potential PET-MAD, while a restraint kept the layers from polarising along the normal. This one was chosen from 8 that r²SCAN relaxed, by their energies, gaps, built-in fields and odd coordinations. r²SCAN aged it by keeping whichever of 377 local disturbances lowered it, and relaxed its atoms and its period. It is one model of many possible local structures.", "method": "Plane-wave PAW DFT in our DFT code, with waves that fade out about a cutoff of 510 eV and end at 561, the one k-point (¼, ¼, ¼) and 0.01 eV of Gaussian smearing. The meta-GGA r²SCAN and the screened hybrid HSE06 each relaxed all the atoms, at a fixed lattice. The learned potential PET-MAD, which knows no charge, relaxed 44 starts of the bare defect and 56 with the passivant, and proposed their forms. Rough neutral single points, and then the relaxed states' orbitals, suggested which charges could be stable with the Fermi level between about -0.5 and 6.9 eV on HSE06's scale below. No charge past ±4 was tried, nor past ±2 in a cell that differs from the clean one only by an O atom or an added H. r²SCAN relaxed the likeliest forms, and any that were built by rule, with the charge +2, +1, 0, −1 or −2 when bare and +2, +1, 0, −1 or −2 with the passivant. In each charge that the bare defect or the passivated one held, it also relaxed any new form among the lowest two that another learned potential found from those forms and 32 or more distortions. For the bare and the passivated defect that search had two rounds, whose starts and forms are counted together, repeats included. The second had more and other distortions, and handed up to twice as many forms to r²SCAN. HSE06 relaxed the lowest of them, and further starts. Each charge's lowest state was then solved again with a free spin and a search for lower electronic states. A charge counts only if it stays at the defect, and its periodic images are removed by this study's own solution of Komsa and Pasquarello's model for layered dielectrics. The single points are only of the charges that HSE06 holds. So small a cell can't show a shallow level. A layer's band edges are calculated apart, in the same functional on a k-mesh, and lined up by the potential at its inner atoms. They are the bulk material's, and lack a thin layer's confinement, though a monolayer's are those of the lone sheet. A crystal's have r²SCAN's shift from spin–orbit coupling, which nothing else has, and a glass's lie in the tails of its bands. No energy has vibrations or temperature.", "known_errors": "Against 10 measured activation energies of H₂'s reaction with dangling bonds and of the H's loss, with zero-point terms, HSE06 was 0.35 eV off on average (16% of their size). That missed our marks, but beat predicting no change between like cases. The others' mean misses were: HISS 0.36 eV (17%), r²SCAN 0.39 eV (18%). At the Si and Ge of a channel, its barriers counted from H₂ in the gas were on average 0.33 eV too low (21%), and its energies to free an H atom 0.48 eV too high (18%). Some of the measured barriers count from H₂ dissolved in the oxide, which could move that first error by 0.1 eV (6%) either way. Those are all in Si, SiGe, SiC or SiO₂, and no other material's, passivant's or step's energy was checked. r²SCAN's anharmonic X–H stretches were on average 2.6% from 12 measured ones, some of them on free surfaces. That failed our check, as it did no better between like cases than predicting no change. Against 10 measured levels of dangling bonds at Si and SiC under SiO₂, HSE06 was 0.58 eV off on average (28% of the gap). That failed our check, as it did no better between like cases than predicting no change. On Si its +1/0 levels were on average 0.31 eV too low (28%), and its 0/−1 levels 0.13 eV too high (12%). On SiC those of a C adatom over a second-layer C, which may not be the measured centre, were 2.01 eV too high (62%). Against 46 measured levels of main-group defects in bulk crystals, placed in the middle of such stacks' channels, HSE06 gave a value for 43, and was 0.13 eV off on average (7% of the gap). That missed our marks, but beat predicting no change between like cases. Against 24 measured levels of transition metals placed likewise, HSE06 was 0.18 eV off on average (13% of the gap). That passed our check. Against 9 measured levels in insulators, which are less surely assigned, HSE06 gave a value for 7, and was 0.54 eV off on average (8% of the insulator's calculated gap), mostly too low. That missed our marks, but beat predicting no change between like cases. Against 36 measured valence offsets at insulators, HSE06 was 0.73 eV off on average (36% of their size), mostly too low. That missed our marks, but beat predicting no change between like cases. HSE06's isotropic hyperfine couplings were a median of 22% from 9 measured ones. That missed our marks, but beat predicting no change between like cases. This stack's HSE06 barrier for holes from monoclinic HfO₂ into amorphous SiO₂, as a mean over its interfaces, is 0.44 eV (43%) under the median of 2 laboratories' measurements. A 4×4 k-mesh moved r²SCAN's formation energies of seven defects by up to 0.03 eV (about 1%) in a stack on Si that is 12 Å wide, and a Si vacancy's by 0.18 eV (about 5%) in one of 11 Å. The search for forms had one round unless the method says two, and it can miss a lower one, above all in a glass. After one round, a harder search put some charge over 0.1 eV lower in r²SCAN in 18 of 70 random defects, by 0.55 eV on average (19% of those formation energies) and up to 1.3. After two, a third round did so in 8 of 50 others, by 0.47 eV on average (23% of those formation energies) and up to 1.0. A state with fewer than two unpaired electrons had our DFT code's light search for lower electronic states, and its standard one lowered none of 180 such states. In 139 defects, VASP's r²SCAN levels on the same structures differed by 0.02 eV on average (0.8% of the first layer's HSE06 gap). In 73 cases drawn at random, a wider search from another seed found a passivated form over 0.1 eV lower in r²SCAN for 21, by up to 3.44 eV (74% of its binding energy). In 69 cases, VASP's r²SCAN binding energy on the same structures differed by 0.03 eV on average (0.5%).", "notes": ["Where a charge has rebonded, that goes into its binding and reaction energies too.", "Bare: In r²SCAN the search found a lower electronic state for charge −2, whose energy is given without a relaxation of its own.", "Bare: In HSE06's charge +2 every held start rebonded, so that the defect left the site at which it was made, or spread into the glass. A level to a charge that stayed includes that rearrangement, which needn't be undone when the carrier returns.", "Bare: In charge +2 the atoms ended in different forms in HSE06 and r²SCAN, so part of their difference is one of structure.", "Bare: At a level outside the gap of monoclinic HfO₂, one of the two charges would in time give its carrier to those bands. It stays at the defect here, since this thin cell's gap is wider or its own atoms hold it.", "With the passivant: In HSE06 these atoms have left their sites in the clean stack, by up to 2.0 Å: in charge +2, O138; in charge −1, Si152. The energies and levels of such a charge include that rearrangement."], "conventions": "Edges, levels and orbitals count from each functional's own valence edge of monoclinic HfO₂, where that layer comes nearest to the bare defect. A built-in field makes that edge vary with depth, which moves any energy that changes the charge. A binding energy is what it takes to remove the passivant, and a reaction energy is negative where passivation gives energy off. An energy at an edge or at mid-gap has the Fermi level there in monoclinic HfO₂, and each defect in its lowest held charge. Atoms keep their numbers in the clean stack, added ones follow those, and z runs across the layers. Each near atom is at its periodic image nearest the defect, so a bond may cross the cell's edge. An IAO charge is an atom's charge in our DFT code's intrinsic atomic orbitals.", "band_edges_eV": {"HSE06": {"monoclinic HfO₂": {"valence": 0.0, "conduction": 5.68}, "amorphous SiO₂": {"valence": -0.54, "conduction": 6.93}}, "HISS": {"monoclinic HfO₂": {"valence": 0.0, "conduction": 6.51}, "amorphous SiO₂": {"valence": -0.62, "conduction": 7.92}}, "TASK": {"monoclinic HfO₂": {"valence": 0.0, "conduction": 5.51}, "amorphous SiO₂": {"valence": -0.47, "conduction": 8.03}}, "r²SCAN": {"monoclinic HfO₂": {"valence": 0.0, "conduction": 4.58}, "amorphous SiO₂": {"valence": -0.45, "conduction": 5.92}}, "G₀W₀ from HSE06, in the bulk crystal, on HSE06's scale, with no like correction to the defect's levels": {"known_error": "G₀W₀'s edges aren't shown to be better than the hybrids'. It has no vertex terms or vibrations, its gap of Si is 1.41 eV, or 26% over the 1.12 measured at room temperature, and a start from r²SCAN made seven crystals' gaps 6 to 15% narrower.", "monoclinic HfO₂": {"valence": -0.84, "conduction": 5.76}}}, "binding_energy_eV": {"against a free H atom and a free F atom": {"with both in charge +2": {"HSE06": 6.0, "HISS": 6.12}, "with both in charge +1": {"HSE06": 7.47, "HISS": 7.61, "r²SCAN": 7.79}, "with both in charge 0": {"HSE06": 8.52, "HISS": 8.85, "r²SCAN": 8.91}, "with both in charge −1": {"HSE06": 8.27, "HISS": 8.55, "r²SCAN": 8.69}, "with both in charge −2": {"HSE06": 8.75, "HISS": 8.99, "r²SCAN": 9.13}, "at the valence edge": {"HSE06": 6.0, "HISS": 6.12}, "at mid-gap": {"HSE06": 6.0, "HISS": 6.12}, "at the conduction edge": {"HSE06": 8.75, "HISS": 8.99, "r²SCAN": 8.92}}}, "reaction_energy_at_mid-gap_eV": {"exchanging atoms with H₂ molecules and F₂ molecules": {"HSE06": -2.96, "HISS": -3.21}, "from HF": {"HSE06": -0.05, "HISS": -0.17}}, "effect on the gap of monoclinic HfO₂": {"bare, it has a deep level in the gap, with a charge that has rebonded; with the passivant, it has a deep level in the gap": ["HSE06", "HISS", "TASK", "r²SCAN"]}, "lowest_held_charges_as_the_Fermi_level_rises_through_that_gap": {"bare": {"HSE06": ["+2", "0", "−1", "−2"], "HISS": ["+2", "0", "−1", "−2"], "TASK": ["+2", "0", "−1"], "r²SCAN": ["+2", "0", "−1"]}, "passivated": {"HSE06": ["+2", "0", "−2"], "HISS": ["+2", "0", "−2"], "TASK": ["+2", "0", "−1", "−2"], "r²SCAN": ["+2", "0", "−2"]}}, "charge_transition_levels_eV": {"bare": {"+2/+1, which are never the lowest together in HSE06": {"HSE06": 6.41, "HISS": 7.07, "TASK": 6.78}, "+2/0": {"HSE06": 4.54, "HISS": 5.19, "TASK": 4.63, "r²SCAN": 3.39}, "+1/0, which are never the lowest together in HSE06": {"HSE06": 2.66, "HISS": 3.3, "TASK": 2.47, "r²SCAN": 1.97}, "0/−1": {"HSE06": 5.32, "HISS": 6.02, "TASK": 4.92, "r²SCAN": 4.47}, "−1/−2": {"HSE06": 5.57, "HISS": 6.29, "TASK": 5.62, "r²SCAN": 4.79}}, "passivated": {"+2/+1, which are never the lowest together in HSE06": {"HSE06": 4.94, "HISS": 5.59, "TASK": 4.7, "r²SCAN": 4.01}, "+2/0": {"HSE06": 3.28, "HISS": 3.82, "TASK": 3.0, "r²SCAN": 2.43}, "+1/0, which are never the lowest together in HSE06": {"HSE06": 1.62, "HISS": 2.06, "TASK": 1.3, "r²SCAN": 0.85}, "0/−1, which are never the lowest together in HSE06": {"HSE06": 5.57, "HISS": 6.32, "TASK": 5.01, "r²SCAN": 4.69}, "0/−2": {"HSE06": 5.33, "HISS": 6.09, "TASK": 5.02, "r²SCAN": 4.52}, "−1/−2, which are never the lowest together in HSE06": {"HSE06": 5.09, "HISS": 5.85, "TASK": 5.04, "r²SCAN": 4.36}}}, "agreement_of_the_functionals": {"spread_of_the_binding_energy_at_mid-gap": "1.00 eV, or 17% of HSE06's binding energy", "all_give_the_reaction_with_the_elements_one_sign": true}, "bare_at_mid-gap_in_HSE06": [{"charge": "+2", "net_spin_moment_mu_B": 0, "atoms": [{"atom": "Si152", "bonds_angstrom": {"O145": 1.59, "O237": 1.622, "O265": 1.639, "O233": 1.662}, "bond_angles_degrees": [96.3, 103.7, 104.7, 109.6, 114.4, 124.2], "iao_charge": 1.78, "iao_charge_in_the_clean_stack": 1.76}, {"atom": "Hf46", "bonds_angstrom": {"O249": 1.921, "O145": 2.011, "O122": 2.026, "O149": 2.136, "O118": 2.19, "O106": 2.344}, "iao_charge": 1.57, "iao_charge_in_the_clean_stack": 1.56}, {"atom": "Hf41", "bonds_angstrom": {"O105": 2.038, "O130": 2.073, "O94": 2.085, "O138": 2.133, "O116": 2.18, "O233": 2.251, "O265": 2.477}, "iao_charge": 1.59, "iao_charge_in_the_clean_stack": 1.59}, {"atom": "Hf36", "bonds_angstrom": {"O88": 1.98, "O92": 2.051, "O73": 2.083, "O106": 2.09, "O122": 2.116, "O62": 2.199}, "iao_charge": 1.53, "iao_charge_in_the_clean_stack": 1.55}, {"atom": "O117", "bonds_angstrom": {"Hf45": 2.076, "Hf47": 2.084, "Hf31": 2.449}, "bond_angles_degrees": [99.1, 121.5, 125.5], "iao_charge": -0.84, "iao_charge_in_the_clean_stack": -0.84}, {"atom": "O145", "bonds_angstrom": {"Si152": 1.59, "Hf46": 2.011}, "bond_angles_degrees": [142.3], "iao_charge": -0.86, "iao_charge_in_the_clean_stack": -0.86}, {"atom": "Hf42", "bonds_angstrom": {"O241": 1.92, "O122": 1.976, "O92": 2.052, "O244": 2.078, "O114": 2.144, "O109": 2.317}, "iao_charge": 1.52, "iao_charge_in_the_clean_stack": 1.53}, {"atom": "O233", "bonds_angstrom": {"Si152": 1.662, "Hf48": 2.119, "Hf41": 2.251}, "bond_angles_degrees": [102.4, 105.5, 143.0], "iao_charge": -0.87, "iao_charge_in_the_clean_stack": -0.86}], "distances_across_the_defect_angstrom": {"Si152–Hf41": 3.07, "Si152–Hf46": 3.41, "Hf46–Hf41": 4.19}, "new_bonds_angstrom": {"Hf41–O138": 2.13, "Hf41–O233": 2.25, "Hf46–O145": 2.01, "Hf48–O244": 2.27, "Si152–O265": 1.64}, "broken_bonds_angstrom": {"Hf36–O117": 2.85, "Hf41–O145": 3.65, "Hf42–O233": 4.14, "Hf45–O138": 4.01, "Hf47–O265": 4.68, "Hf48–O145": 3.96, "Hf49–O244": 3.57}, "largest_move_of_a_host_atom_angstrom": {"within 5 Å": 3.01, "beyond": 0.58}, "included_correction_for_periodic_images_eV": 0.21}], "passivated_in_HSE06": [{"charge": "+2", "net_spin_moment_mu_B": 0, "atoms": [{"atom": "H268", "bonds_angstrom": {"O265": 0.978}, "iao_charge": 0.4}, {"atom": "F269", "bonds_angstrom": {"Si152": 1.613, "Hf46": 2.248}, "bond_angles_degrees": [146.8], "iao_charge": -0.47}, {"atom": "Si152", "bonds_angstrom": {"O237": 1.593, "F269": 1.613, "O145": 1.619, "O233": 1.654}, "bond_angles_degrees": [93.4, 94.2, 110.4, 114.9, 119.7, 122.4], "iao_charge": 1.83, "iao_charge_in_the_clean_stack": 1.76}, {"atom": "Hf46", "bonds_angstrom": {"O249": 1.903, "O122": 1.989, "O149": 2.104, "O106": 2.13, "O118": 2.132, "F269": 2.248}, "iao_charge": 1.54, "iao_charge_in_the_clean_stack": 1.56}, {"atom": "Hf41", "bonds_angstrom": {"O105": 2.021, "O130": 2.055, "O94": 2.075, "O138": 2.117, "O145": 2.13, "O116": 2.232, "O265": 2.497}, "iao_charge": 1.56, "iao_charge_in_the_clean_stack": 1.59}, {"atom": "Hf45", "bonds_angstrom": {"O249": 1.963, "O124": 2.041, "O255": 2.052, "O117": 2.084, "O98": 2.093, "O106": 2.253}, "iao_charge": 1.53, "iao_charge_in_the_clean_stack": 1.57}, {"atom": "O138", "bonds_angstrom": {"Si166": 1.657, "Hf41": 2.117, "Hf47": 2.335}, "bond_angles_degrees": [101.7, 105.2, 152.5], "iao_charge": -0.88, "iao_charge_in_the_clean_stack": -0.86}, {"atom": "Hf47", "bonds_angstrom": {"O241": 1.944, "O245": 1.966, "O129": 2.015, "O117": 2.165, "O138": 2.335, "O105": 2.608}, "iao_charge": 1.63, "iao_charge_in_the_clean_stack": 1.64}], "distances_across_the_defect_angstrom": {"Si152–Hf41": 3.36, "Si152–Hf46": 3.7, "Hf46–Hf41": 4.32}, "new_bonds_angstrom": {"Hf41–O138": 2.12, "Hf46–F269": 2.25, "Si152–F269": 1.61, "O265–H268": 0.98}, "broken_bonds_angstrom": {"Hf45–O138": 3.98, "Hf47–O265": 4.75}, "largest_move_of_a_host_atom_angstrom": {"within 5 Å": 2.3, "beyond": 0.48}, "included_correction_for_periodic_images_eV": 0.2, "near_atoms_angstrom": {"F269": [-0.31, -0.83, 0.49], "O265": [0.56, 1.42, 0.63], "H268": [1.3, 0.78, 0.71], "Si152": [-1.56, 0.13, 0.82], "Hf46": [1.0, -1.72, -1.1], "O145": [-1.8, 1.47, -0.06], "O149": [2.21, -0.83, 0.38], "O233": [-2.64, -0.76, -0.06], "Hf41": [-0.45, 2.33, -1.46], "O122": [-0.82, -2.04, -1.82], "O237": [-1.71, 0.33, 2.4], "O94": [-0.06, 0.98, -2.99], "O118": [2.23, -0.53, -2.37], "O211": [0.94, -2.13, 2.35], "Si166": [0.89, 2.99, 1.15], "Si161": [2.37, -1.76, 1.69], "O130": [1.57, 2.52, -1.77], "O249": [1.19, -3.4, -0.23], "O138": [-0.07, 3.77, 0.05], "Hf48": [-3.57, 0.78, -1.2], "O116": [-2.4, 1.89, -2.46], "O106": [1.45, -2.96, -2.77], "Hf40": [1.93, 1.43, -3.63], "Hf32": [-1.78, 0.46, -4.08], "O105": [-0.82, 3.95, -2.61], "O241": [-2.34, -4.24, -0.64], "Hf45": [1.89, -4.75, -1.47], "O117": [-0.03, -5.32, -2.04], "O129": [-3.04, 4.66, -1.43], "Hf47": [-1.41, 5.55, -0.64], "O245": [-1.59, 5.43, 1.31], "O124": [3.8, -4.21, -1.96], "O255": [3.0, 5.44, -0.3], "O98": [2.33, 5.67, -3.21]}}, {"charge": "+1", "net_spin_moment_mu_B": 1, "atoms": [{"atom": "H268", "bonds_angstrom": {"O145": 0.969}, "iao_charge": 0.42}, {"atom": "F269", "bonds_angstrom": {"Hf41": 2.096, "Hf46": 2.184}, "bond_angles_degrees": [140.2], "iao_charge": -0.5}, {"atom": "Si152", "bonds_angstrom": {"O145": 1.718, "O237": 1.725, "O233": 1.753, "O232": 1.85}, "bond_angles_degrees": [80.7, 82.7, 86.2, 94.9, 109.7, 165.1], "iao_charge": 1.34, "iao_charge_in_the_clean_stack": 1.76}, {"atom": "Hf46", "bonds_angstrom": {"O249": 1.943, "O122": 1.986, "O149": 2.103, "O106": 2.106, "O118": 2.117, "F269": 2.184}, "iao_charge": 1.57, "iao_charge_in_the_clean_stack": 1.56}, {"atom": "Hf41", "bonds_angstrom": {"O130": 1.991, "O265": 2.016, "O105": 2.086, "O94": 2.091, "F269": 2.096, "O116": 2.12}, "iao_charge": 1.59, "iao_charge_in_the_clean_stack": 1.59}, {"atom": "O145", "bonds_angstrom": {"H268": 0.969, "Si152": 1.718, "Hf48": 2.265}, "bond_angles_degrees": [102.7, 120.2, 137.0], "iao_charge": -0.79, "iao_charge_in_the_clean_stack": -0.86}], "distances_across_the_defect_angstrom": {"Si152–Hf41": 3.98, "Si152–Hf46": 4.0, "Hf46–Hf41": 4.03}, "new_bonds_angstrom": {"Hf41–F269": 2.1, "Hf46–F269": 2.18, "O145–H268": 0.97, "Si152–O232": 1.85}, "broken_bonds_angstrom": {"Hf41–O145": 3.02}, "largest_move_of_a_host_atom_angstrom": {"within 5 Å": 0.82, "beyond": 0.42}, "hirshfeld_spins": {"Si152": 0.61}, "hyperfine_couplings_MHz": [{"atom": "Si152", "isotope": "Si-29", "isotropic": -1394.7, "principal_values": [-1500.4, -1343.8, -1339.9]}, {"atom": "F269", "isotope": "F-19", "isotropic": 206.1, "principal_values": [172.5, 173.3, 272.6]}, {"atom": "O237", "isotope": "O-17", "isotropic": -92.5, "principal_values": [-117.6, -80.4, -79.6]}, {"atom": "O233", "isotope": "O-17", "isotropic": -93.5, "principal_values": [-116.9, -82.1, -81.4]}], "localised_orbitals": [{"eV": 1.9, "spin": "up", "filling": 1.0, "share_on_the_near_atoms": 0.92, "largest_shares": {"Si152": 0.55, "O233": 0.11, "O237": 0.11}}, {"eV": 5.01, "spin": "down", "filling": 0.0, "share_on_the_near_atoms": 0.85, "largest_shares": {"Si152": 0.46, "O233": 0.08, "O237": 0.08}}], "included_correction_for_periodic_images_eV": 0.09}, {"charge": "0", "net_spin_moment_mu_B": 0, "atoms": [{"atom": "H268", "bonds_angstrom": {"Si152": 1.448}, "iao_charge": -0.15}, {"atom": "F269", "bonds_angstrom": {"Hf41": 2.07, "Hf46": 2.1}, "bond_angles_degrees": [157.7], "iao_charge": -0.48}, {"atom": "Si152", "bonds_angstrom": {"H268": 1.448, "O237": 1.624, "O145": 1.635, "O233": 1.677}, "bond_angles_degrees": [92.6, 103.3, 109.3, 111.5, 120.4, 120.8], "iao_charge": 1.52, "iao_charge_in_the_clean_stack": 1.76}, {"atom": "Hf46", "bonds_angstrom": {"O249": 1.935, "O122": 2.002, "O149": 2.065, "O106": 2.098, "F269": 2.1, "O118": 2.116}, "iao_charge": 1.55, "iao_charge_in_the_clean_stack": 1.56}, {"atom": "Hf41", "bonds_angstrom": {"O265": 1.999, "F269": 2.07, "O130": 2.084, "O105": 2.117, "O116": 2.156, "O94": 2.159, "O145": 2.206}, "iao_charge": 1.6, "iao_charge_in_the_clean_stack": 1.59}], "distances_across_the_defect_angstrom": {"Si152–Hf41": 3.41, "Hf46–Hf41": 4.09}, "new_bonds_angstrom": {"Hf41–F269": 2.07, "Hf46–F269": 2.1, "Si152–H268": 1.45}, "largest_move_of_a_host_atom_angstrom": {"within 5 Å": 0.58, "beyond": 0.51}, "included_correction_for_periodic_images_eV": 0.0}, {"charge": "−1", "net_spin_moment_mu_B": 1, "atoms": [{"atom": "H268", "bonds_angstrom": {"Si152": 1.483}, "iao_charge": -0.15}, {"atom": "F269", "bonds_angstrom": {"Hf46": 2.087, "Hf41": 2.091}, "bond_angles_degrees": [145.9], "iao_charge": -0.48}, {"atom": "Si152", "bonds_angstrom": {"H268": 1.483, "O237": 1.638, "O145": 1.673}, "bond_angles_degrees": [101.0, 107.2, 117.2], "iao_charge": 1.03, "iao_charge_in_the_clean_stack": 1.76}, {"atom": "Hf46", "bonds_angstrom": {"O249": 1.93, "O122": 2.0, "F269": 2.087, "O149": 2.107, "O106": 2.112, "O118": 2.116}, "iao_charge": 1.57, "iao_charge_in_the_clean_stack": 1.56}, {"atom": "Hf41", "bonds_angstrom": {"O265": 2.031, "O130": 2.088, "F269": 2.091, "O116": 2.12, "O94": 2.145, "O105": 2.171, "O145": 2.248}, "iao_charge": 1.61, "iao_charge_in_the_clean_stack": 1.59}, {"atom": "O233", "bonds_angstrom": {"Si189": 1.824, "Hf48": 2.009, "Hf42": 2.069}, "bond_angles_degrees": [107.6, 107.6, 111.6], "iao_charge": -0.78, "iao_charge_in_the_clean_stack": -0.86}], "distances_across_the_defect_angstrom": {"Si152–Hf41": 3.22, "Hf46–Hf41": 3.99, "Si152–Hf46": 4.95}, "new_bonds_angstrom": {"Hf41–F269": 2.09, "Hf46–F269": 2.09, "Si152–H268": 1.48, "Si189–O233": 1.82}, "broken_bonds_angstrom": {"Si152–O233": 3.67}, "largest_move_of_a_host_atom_angstrom": {"within 5 Å": 1.83, "beyond": 0.41}, "hirshfeld_spins": {"Si152": 0.63}, "hyperfine_couplings_MHz": [{"atom": "Si152", "isotope": "Si-29", "isotropic": -930.3, "principal_values": [-1057.0, -867.8, -866.2]}, {"atom": "H268", "isotope": "H-1", "isotropic": 133.0, "principal_values": [128.3, 131.0, 139.6]}, {"atom": "O237", "isotope": "O-17", "isotropic": -46.1, "principal_values": [-73.1, -33.3, -32.0]}, {"atom": "O145", "isotope": "O-17", "isotropic": -37.2, "principal_values": [-54.3, -28.9, -28.4]}], "localised_orbitals": [{"eV": 3.35, "spin": "up", "filling": 1.0, "share_on_the_near_atoms": 0.93, "largest_shares": {"Si152": 0.55, "O237": 0.11, "H268": 0.1}}], "included_correction_for_periodic_images_eV": 0.09}, {"charge": "−2", "net_spin_moment_mu_B": 0, "atoms": [{"atom": "H268", "bonds_angstrom": {"Si152": 1.499}, "iao_charge": -0.17}, {"atom": "F269", "bonds_angstrom": {"Hf41": 2.034, "Hf46": 2.138}, "bond_angles_degrees": [141.5], "iao_charge": -0.46}, {"atom": "Si152", "bonds_angstrom": {"H268": 1.499, "O237": 1.706, "O145": 1.778}, "bond_angles_degrees": [93.8, 100.3, 104.2], "iao_charge": 0.7, "iao_charge_in_the_clean_stack": 1.76}, {"atom": "Hf46", "bonds_angstrom": {"O249": 1.949, "O122": 2.02, "O149": 2.114, "F269": 2.138, "O118": 2.232, "O106": 2.32}, "iao_charge": 1.45, "iao_charge_in_the_clean_stack": 1.56}, {"atom": "Hf41", "bonds_angstrom": {"O265": 2.01, "F269": 2.034, "O145": 2.106, "O94": 2.14, "O116": 2.143, "O130": 2.154, "O105": 2.176}, "iao_charge": 1.57, "iao_charge_in_the_clean_stack": 1.59}, {"atom": "O233", "bonds_angstrom": {"Si189": 1.785, "Hf48": 2.018, "Hf42": 2.051}, "bond_angles_degrees": [109.7, 110.3, 112.9], "iao_charge": -0.78, "iao_charge_in_the_clean_stack": -0.86}], "distances_across_the_defect_angstrom": {"Si152–Hf46": 3.06, "Si152–Hf41": 3.26, "Hf46–Hf41": 3.94}, "new_bonds_angstrom": {"Hf41–F269": 2.03, "Hf46–F269": 2.14, "Si152–H268": 1.5, "Si189–O233": 1.78}, "broken_bonds_angstrom": {"Si152–O233": 2.9}, "largest_move_of_a_host_atom_angstrom": {"within 5 Å": 0.87, "beyond": 0.39}, "localised_orbitals": [{"eV": 3.8, "spin": "both", "filling": 1.0, "share_on_the_near_atoms": 0.95, "largest_shares": {"Si152": 0.44, "Hf46": 0.13, "H268": 0.13}}], "included_correction_for_periodic_images_eV": 0.33}], "hydrogen's_vibrations_in_r²SCAN": {"charge": "+2", "stretches_with_only_that_bond's_atoms_moving_per_cm": [{"bond": "O265–H268", "length_angstrom": 0.98, "with_H": {"harmonic": 3451, "anharmonic_fundamental": 3193}, "with_D": {"harmonic": 2512, "anharmonic_fundamental": 2377}}]}, "higher_forms_with_the_passivant": {"charge +2": {"HSE06": [{"eV_higher": 0.25, "net_spin_moment_mu_B": 0, "new_bonds_angstrom": {"Hf46–F269": 2.32, "Si152–F269": 1.61, "O245–H268": 0.96}}], "r²SCAN": [{"eV_higher": 0.19, "net_spin_moment_mu_B": 0, "new_bonds_angstrom": {"Hf46–F269": 2.31, "Si152–F269": 1.62, "O245–H268": 0.97}}, {"eV_higher": 0.55, "net_spin_moment_mu_B": 0, "new_bonds_angstrom": {"Hf46–F269": 2.37, "Si152–F269": 1.63, "O265–H268": 0.97}, "broken_bonds_angstrom": {"Hf47–O265": 2.98}}, {"eV_higher": 0.91, "net_spin_moment_mu_B": 0, "new_bonds_angstrom": {"Si152–F269": 1.63}, "broken_bonds_angstrom": {"Hf41–O145": 3.04}}, {"eV_higher": 1.2, "net_spin_moment_mu_B": 0, "new_bonds_angstrom": {"Hf46–F269": 2.33, "O94–H268": 0.97, "Si152–F269": 1.63}}]}, "charge +1": {"r²SCAN": [{"eV_higher": 0.71, "net_spin_moment_mu_B": 1, "new_bonds_angstrom": {"O145–H268": 1.0, "Si152–F269": 1.6}, "broken_bonds_angstrom": {"Hf41–O145": 3.15}}]}, "charge 0": {"HSE06": [{"eV_higher": 0.06, "net_spin_moment_mu_B": 0, "new_bonds_angstrom": {"Hf41–F269": 2.09, "Hf46–F269": 2.1, "Si152–O265": 1.69, "Si152–H268": 1.46, "Si189–O233": 1.82}, "broken_bonds_angstrom": {"Hf47–O265": 3.47, "Si152–O233": 3.36}}], "r²SCAN": [{"eV_higher": 0.04, "net_spin_moment_mu_B": 0, "new_bonds_angstrom": {"Hf41–F269": 2.09, "Hf46–F269": 2.1, "Si152–O265": 1.69, "Si152–H268": 1.46, "Si189–O233": 1.82}, "broken_bonds_angstrom": {"Hf47–O265": 3.45, "Si152–O233": 3.37}}, {"eV_higher": 0.34, "net_spin_moment_mu_B": 0, "new_bonds_angstrom": {"Hf41–F269": 2.07, "Hf46–F269": 2.11, "Si152–O232": 1.82, "Si152–H268": 1.46, "Si189–O233": 1.88}}, {"eV_higher": 0.67, "net_spin_moment_mu_B": 0, "new_bonds_angstrom": {"Hf41–H268": 1.94, "Hf46–H268": 2.03, "Hf46–F269": 2.37, "Si152–F269": 1.59}}, {"eV_higher": 0.97, "net_spin_moment_mu_B": 0, "new_bonds_angstrom": {"Hf41–H268": 2.17, "Hf46–F269": 2.25, "Si152–H268": 1.66, "Si152–F269": 1.69}}, {"eV_higher": 1.83, "net_spin_moment_mu_B": 0, "new_bonds_angstrom": {"Hf41–F269": 2.02, "Hf46–F269": 2.17, "O145–H268": 0.97}}, {"eV_higher": 4.03, "net_spin_moment_mu_B": 0, "new_bonds_angstrom": {"O145–H268": 1.01, "Si152–F269": 1.58}, "broken_bonds_angstrom": {"Hf41–O145": 3.03}}]}, "charge −1": {"HSE06": [{"eV_higher": 0.06, "net_spin_moment_mu_B": 1, "new_bonds_angstrom": {"Hf41–F269": 2.08, "Hf46–F269": 2.09, "Si152–H268": 1.45}, "broken_bonds_angstrom": {"Hf44–O149": 2.85}}], "r²SCAN": [{"eV_higher": 0.1, "net_spin_moment_mu_B": 1, "new_bonds_angstrom": {"Hf41–F269": 2.08, "Hf46–F269": 2.09, "Si152–H268": 1.45}}]}, "charge −2": {"r²SCAN": [{"eV_higher": 0.15, "net_spin_moment_mu_B": 0, "new_bonds_angstrom": {"Hf41–F269": 2.06, "Hf46–F269": 2.06, "Si152–H268": 1.54, "Si189–O233": 1.8}, "broken_bonds_angstrom": {"Si152–O233": 3.24}}, {"eV_higher": 0.29, "net_spin_moment_mu_B": 0, "new_bonds_angstrom": {"Hf41–F269": 2.09, "Hf46–F269": 2.06, "Si152–H268": 1.53, "Si189–O233": 1.83}, "broken_bonds_angstrom": {"Si152–O233": 3.82}}]}}, "run_times": ["r²SCAN relaxation in our DFT code, 16 runs (266 to 267 atoms): 122 to 1,056 s each on 16 vCPUs (AMD EPYC, Intel Xeon).", "search of the defect's forms with the learned potential PET-MAD, 4 runs (266 to 268 atoms): 340 to 853 s each on 16 vCPUs (AMD EPYC, Intel Xeon).", "r²SCAN single point with a search for lower states in our DFT code, 6 runs (266 to 267 atoms): 174 to 1,080 s each on 32 vCPUs (AMD EPYC, Intel Xeon).", "r²SCAN rough single points on the proposed forms in our DFT code, 8 runs (266 to 268 atoms): 114 to 311 s each on 16 vCPUs (AMD EPYC, AMD EPYC 9755, Intel Xeon 6975P-C).", "relaxations with a learned potential, and not DFT, 20 runs (266 to 268 atoms): 7 to 22 s each on one shared H100.", "HSE06 relaxation in our DFT code (267 atoms): 445 s on 32 vCPUs (AMD EPYC).", "HSE06 single point with a search for lower states in our DFT code, 5 runs (266 to 267 atoms): 61 to 228 s each on one H200.", "HSE06 relaxation in our DFT code, 3 runs (266 atoms): 27 to 49 s each on one H200.", "HSE06 relaxation in our DFT code, 12 runs (266 to 268 atoms): 25 to 58 s each on one H100.", "HSE06 single point with a search for lower states in our DFT code, 6 runs (266 to 268 atoms): 59 to 75 s each on one H100.", "HISS single point with a search for lower states in our DFT code, 4 runs (266 to 267 atoms): 80 to 98 s each on one H200.", "HISS single point with a search for lower states in our DFT code, 7 runs (266 to 268 atoms): 73 to 273 s each on one H100.", "TASK single point with a search for lower states in our DFT code, 5 runs (266 atoms): 306 to 1,218 s each on 32 vCPUs (AMD EPYC).", "TASK single point with a search for lower states in our DFT code (267 atoms): 20 s on one H200.", "r²SCAN relaxation in our DFT code, 36 runs (267 to 268 atoms): 15 to 43 s each on one H100.", "r²SCAN single point with a search for lower states in our DFT code, 6 runs (268 atoms): 19 to 29 s each on one H100.", "TASK single point with a search for lower states in our DFT code, 5 runs (268 atoms): 21 to 34 s each on one H100.", "r²SCAN displacements of hydrogen in our DFT code (268 atoms): 1,763 s on 16 vCPUs (Intel Xeon Platinum 8488C)."]}